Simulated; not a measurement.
{"step": "CHNH* → HCN* + H*", "face": "Pt(111)", "about": "Part of a network of reactions for the thermal atomic layer deposition of Pt on itself. The slab was cut from the crystal at rev-vdW-DF2's lattice (a = 3.954 Å), and is 6.8 Å thick, with its lowest 50% of atoms held. In rev-vdW-DF2's tests of this slab with Cl, CO and an adatom, a finer k-mesh than the energies' moved an energy of adsorption by up to 0.02 eV (1.5%), a wider cell (where the site was the same) by 0.03 eV (1.7%), and more held layers by 0.04 eV (2.7%), where the percentages are of those energies' mean size.", "method": "Plane-wave PAW DFT in our DFT code. rev-vdW-DF2 made the structures and vibrations, from starts that learned potentials proposed, and r²SCAN+rVV10, optB88-vdW and RPBE are single points on those structures. optB88-vdW is close kin to rev-vdW-DF2, so their agreement shows little, and RPBE has no dispersion, so it binds large fragments too weakly. A star marks what is adsorbed. Each fragment is alone in its cell on a clean face, where a film that grows is crowded and rough. Energies are electronic, with no zero-point energy unless they say so. The slab is Pt76, with its lowest 38 atoms held, in a cell of 1.29 nm² by 22.5 Å, with a dipole correction. Its k-mesh is 2×2 shifted for structures and 3×3 shifted for energies, which are extrapolated from a Gaussian smearing of 0.2 eV. Each energy had a search for lower electronic states. rev-vdW-DF2's also tested for a magnet, and the other methods have spin only where it found one. Wavenumbers are with the slab held still, so by the reduced mass the stretch of a bond to one of its atoms is too low, by up to about half where that atom is much the lighter. Reactants and products are each at their lowest found, and apart, from runs that aren't among those timed here. Atoms count as bonded within 1.22 times the sum of their covalent radii plus 0.1 Å, and hollows of different stacking aren't told apart.", "search": "The learned potential PET-MAD began 18 scans and 40 guesses with the bonds half made, and refined the lowest, which it also tried at 24 other places. Another learned potential climbed from 32 copies of the lowest tops. DFT tried 3 of the lowest paths, and a lower one may exist. Moves between sites and conformers are taken to be faster than the step. One calculator jumped between all these structures, which is the likely cause of any warning on its trajectory's energy.", "known_errors": ["Against 15 barriers of small molecules on Ru, Rh, Ir and NiAl, derived from measurements (three are those of functionals that match molecular beams, one of them RPBE), the mean absolute error was 0.41 eV (46% of the mean size) in rev-vdW-DF2, 0.50 (55%) in r²SCAN+rVV10, 0.35 (39%) in optB88-vdW and 0.16 (18%) in RPBE. On average rev-vdW-DF2 put the 7 from the gas 0.56 eV (77%) too low, the 5 splittings on the surface 0.29 eV (31%) too low and the 3 recombinations 0.28 eV (22%) too high. In rev-vdW-DF2, 29 differences between them of over 0.2 eV (0.87 on average) were 58% off, and 86% had the right sign. So rev-vdW-DF2 missed our pass mark (0.2 eV and 25%, with differences under 50% off and 85% right in sign). RPBE met it. Trends between faces are barely tested. No measured case had a halogen, a precursor or a large ligand, or was on Mo or a silicide.", "A random 162 steps were searched again on PET-MAD alone, about three times as hard and from another seed. In rev-vdW-DF2 its top was over 0.1 eV lower (about 14% of a typical barrier) in 24, and that much higher in 11. Only 10 of the lower ones were converged saddles that lead to the products, and those were at most 0.5 eV lower.", "As a test of the program alone, VASP made r²SCAN+rVV10 single points on the same structures for 1099 steps of smaller fragments without spin. Its barriers differed from our DFT code's by a mean 0.004 eV (0.6% of their mean size), and by at most 0.03."], "outcome": "The top is a saddle that was converged on DFT's forces, with a negative curvature along its mode. DFT relaxations from its two sides gave the structures before and after it. Those could stop at 0.05 eV/Å, so either may be a shelf and no true minimum.", "top_above_the_reactants_eV": {"rev-vdW-DF2": 1.31, "r²SCAN+rVV10": 1.34, "optB88-vdW": 1.37, "RPBE": 1.4, "range": "0.09 eV, 7% of their mean size (0.06 eV without RPBE)"}, "reaction_energy_eV": {"rev-vdW-DF2": 0.52, "r²SCAN+rVV10": 0.48, "optB88-vdW": 0.54, "RPBE": 0.51, "range": "0.06 eV, 12% of their mean size (0.06 eV without RPBE)", "signs": "agree"}, "rates": {"about": "By transition-state theory, at kT/h over the highest in free energy of the top and the two sides, with no tunnelling, diffusion or count of equivalent paths. Where two fragments meet, a constant is per site, and is to be multiplied by both coverages. The adsorbate's atoms vibrate harmonically on a rigid slab, with imaginary modes and those under 50 cm⁻¹ raised to that, which understates the entropy of what is loosely bound.", "°C": [200, 300, 400], "forward": {"rev-vdW-DF2_zero_point_change_to_the_top_eV": -0.23, "rev-vdW-DF2_prefactor_over_the_top_at_300_°C_per_s": "7.0e+12", "log10_rate_constant_per_s": {"rev-vdW-DF2": [1.3, 3.4, 4.9], "r²SCAN+rVV10": [1.0, 3.1, 4.6], "optB88-vdW": [0.6, 2.8, 4.4], "RPBE": [0.3, 2.5, 4.1], "range": [1.0, 0.9, 0.8], "range_without_RPBE": [0.7, 0.6, 0.5]}}, "backward": {"rev-vdW-DF2_zero_point_change_to_the_top_eV": -0.03, "rev-vdW-DF2_prefactor_over_the_top_at_300_°C_per_s": "3.8e+12", "log10_rate_constant_per_s": {"rev-vdW-DF2": [4.5, 5.9, 6.9], "r²SCAN+rVV10": [3.7, 5.3, 6.4], "optB88-vdW": [4.0, 5.5, 6.6], "RPBE": [3.3, 5.0, 6.1], "range": [1.2, 0.9, 0.8], "range_without_RPBE": [0.8, 0.6, 0.5]}}}, "in_rev-vdW-DF2": {"apart": {"CHNH*": "C to 1 Pt; N to 1 Pt", "HCN*": "C to 1 Pt; N to 1 Pt", "H*": "H to 3 Pt"}, "along_the_path": {"before": {"eV_against_the_top_on_the_structures_mesh": -1.21, "parting_N3–H4_Å": 1.02, "bonded": "C to 2 Pt; N to 1 Pt"}, "top": {"eV_against_the_top_on_the_structures_mesh": 0.0, "parting_N3–H4_Å": 1.45, "bonded": "C to 2 Pt; N to 1 Pt; H to 1 Pt"}, "after": {"eV_against_the_top_on_the_structures_mesh": -0.59, "parting_N3–H4_Å": 3.01, "bonded": "C to 2 Pt; N to 1 Pt; H to 1 Pt"}}, "at_the_top": {"bonds_to_the_slab_Å": {"C1–Pt(s)": [2.08, 2.15], "N3–Pt(s)": [2.01], "H4–Pt(s)": [1.74]}, "own_bonds_Å": {"C1–H2": 1.1, "C1–N3": 1.32}, "bader_charge_e": -0.14, "bader_charges_e": {"C1": 0.39, "H2": 0.12, "N3": -0.87, "H4": 0.22}, "work_function_eV": {"clean": 5.95, "with_it": 5.72}, "d_band_centre_of_the_bonded_atoms_when_clean_eV": -2.18, "largest_move_of_a_slab_atom_Å": 0.18, "wavenumbers_cm-1": "1174i 215 260 327 430 525 704 764 1071 1072 1255 2961", "structure_Å": "C1 0.00 0.00 1.61; H2 0.39 -0.57 2.47; N3 -1.03 0.82 1.76; H4 -2.35 0.28 1.50; Pt(s) -0.77 -1.26 0.04; Pt(s) 1.39 0.55 0.16; Pt(s) -1.18 1.85 0.05; Pt(s) -3.36 0.01 0.11"}}, "run_times": ["a search for a fragment's poses with the learned potential PET-MAD (80 atoms): 195 s on 16 vCPUs (AMD EPYC).", "a search for a step's saddles with the learned potential PET-MAD (80 atoms): 478 s on 16 vCPUs (Intel Xeon).", "rev-vdW-DF2 search for a saddle and its ends in our DFT code, with the learned potential PET-MAD choosing the steps, 2 runs (80 atoms): 720 to 954 s each on 16 vCPUs (AMD EPYC).", "rev-vdW-DF2 relaxation of a slab in our DFT code (76 atoms): 85 s on 16 vCPUs (Intel Xeon).", "rev-vdW-DF2 single point on a slab in our DFT code, with a search for lower electronic states, 3 runs (76 to 80 atoms): 46 to 968 s each on 16 vCPUs (AMD EPYC, Intel Xeon).", "r²SCAN+rVV10 single point on a slab in our DFT code, with a search for lower electronic states, 2 runs (76 to 80 atoms): 208 to 285 s each on 16 vCPUs (AMD EPYC).", "optB88-vdW single point on a slab in our DFT code, with a search for lower electronic states, 2 runs (76 to 80 atoms): 71 to 112 s each on 16 vCPUs (AMD EPYC).", "RPBE single point on a slab in our DFT code, with a search for lower electronic states, 2 runs (76 to 80 atoms): 78 to 83 s each on 16 vCPUs (AMD EPYC, Intel Xeon).", "searches for saddles and their ends with a learned potential, and not DFT (80 atoms): 16 s on one shared H100.", "rev-vdW-DF2 force constants of an adsorbate by finite differences in our DFT code (80 atoms): 1,568 s on 16 vCPUs (Intel Xeon)."]}